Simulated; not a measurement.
{"formula": "K3MoO(SH)S3", "space_group": "Pmn2_1", "property": "infrared spectrum", "method": {"name": "r²SCAN+rVV10, from the harmonic vibrations at Γ and the Born charges, with the response to a field in r²SCAN", "program": "dft", "known_error": "In our tests of r²SCAN on 200 measured infrared and Raman lines of 41 crystals, half of the frequencies were within 1.6% and nine in ten within 7%, soft ones worst, but no intensity was compared with a measurement."}, "notes": ["By symmetry, the optical modes are 12A2, seen in Raman spectra alone; and 17A1 + 11B1 + 17B2, seen in both Raman and infrared spectra.", "Only a few kinds of bond are examined in naming a mode's motion, so it may also stretch others.", "The lines are at their harmonic, transverse frequencies. Stability away from Γ wasn't calculated. Intensities are areas, averaged over directions and for a mole of the formula as it's written. A relative one has the largest as 100, and is null where symmetry forbids the line. Brackets give the direction of the field that is absorbed. Only the main shares of the kinetic energy are given.", "Harmonic stretches of bonds to H lie several per cent above the real ones.", "The remaining notes are on the crystal's structure and ground state.", "The gap in r²SCAN+rVV10 is typically 20 to 30% too narrow, by our tests."], "structure": {"cell": {"a": 9.506, "b": 6.329, "c": 8.021}, "sites": [["K", "2a", 0, 0.0014, 0], ["K", "4b", 0.229, 0.6087, 0.2578], ["Mo", "2a", 0, 0.9964, 0.5101], ["O", "2a", 0, 0.8694, 0.3184], ["H", "2a", 0, 0.593, 0.8258], ["S", "2a", 0, 0.3423, 0.4796], ["S", "2a", 0, 0.4985, 0.9764], ["S", "4b", 0.1883, 0.8993, 0.6515]], "relaxed_in": "r²SCAN+rVV10", "starting_structure": "a calculated one from the Materials Project"}, "values": {"infrared_active_lines": 45, "strongest_line_cm-1": 879, "its_intensity_km_per_mol": 484, "total_intensity_km_per_mol": 2081, "highest_polar_longitudinal_frequency_cm-1": 2630, "lines": [{"frequency_cm-1": 51, "symmetry": "A1 (∥ c)", "relative_intensity": 0, "raman_active": true, "kinetic_energy": "S 34%, K 34%, Mo 19%"}, {"frequency_cm-1": 54, "symmetry": "B1 (∥ a)", "relative_intensity": 0, "raman_active": true, "kinetic_energy": "K 48%, S 42%"}, {"frequency_cm-1": 60, "symmetry": "B2 (∥ b)", "relative_intensity": 0, "raman_active": true, "kinetic_energy": "Mo 39%, S 31%, K 22%"}, {"frequency_cm-1": 64, "symmetry": "A2", "relative_intensity": null, "raman_active": true, "kinetic_energy": "K 45%, S 24%, Mo 22%"}, {"frequency_cm-1": 65, "symmetry": "A1 (∥ c)", "relative_intensity": 0, "raman_active": true, "kinetic_energy": "S 46%, K 30%, Mo 22%"}, {"frequency_cm-1": 73, "symmetry": "A2", "relative_intensity": null, "raman_active": true, "kinetic_energy": "S 53%, K 36%"}, {"frequency_cm-1": 74, "symmetry": "B2 (∥ b)", "relative_intensity": 0, "raman_active": true, "kinetic_energy": "S 49%, K 30%"}, {"frequency_cm-1": 74, "symmetry": "A1 (∥ c)", "relative_intensity": 0, "raman_active": true, "kinetic_energy": "K 46%, S 45%"}, {"frequency_cm-1": 81, "symmetry": "A2", "relative_intensity": null, "raman_active": true, "kinetic_energy": "S 54%, K 42%"}, {"frequency_cm-1": 83, "symmetry": "B1 (∥ a)", "relative_intensity": 0, "raman_active": true, "kinetic_energy": "S 52%, K 40%"}, {"frequency_cm-1": 89, "symmetry": "B2 (∥ b)", "relative_intensity": 0, "raman_active": true, "kinetic_energy": "S 68%, K 26%"}, {"frequency_cm-1": 91, "symmetry": "B1 (∥ a)", "relative_intensity": 0, "raman_active": true, "kinetic_energy": "K 51%, S 45%"}, {"frequency_cm-1": 91, "symmetry": "A1 (∥ c)", "relative_intensity": 2, "raman_active": true, "kinetic_energy": "S 49%, K 40%"}, {"frequency_cm-1": 95, "symmetry": "A2", "relative_intensity": null, "raman_active": true, "kinetic_energy": "K 73%"}, {"frequency_cm-1": 103, "symmetry": "A1 (∥ c)", "relative_intensity": 2, "raman_active": true, "kinetic_energy": "K 90%"}, {"frequency_cm-1": 105, "symmetry": "B1 (∥ a)", "relative_intensity": 0, "raman_active": true, "kinetic_energy": "K 53%, S 41%"}, {"frequency_cm-1": 111, "symmetry": "A2", "relative_intensity": null, "raman_active": true, "kinetic_energy": "K 62%, S 34%"}, {"frequency_cm-1": 112, "symmetry": "B2 (∥ b)", "relative_intensity": 17, "raman_active": true, "kinetic_energy": "K 72%, S 18%"}, {"frequency_cm-1": 119, "symmetry": "A1 (∥ c)", "relative_intensity": 15, "raman_active": true, "kinetic_energy": "K 63%, S 34%"}, {"frequency_cm-1": 120, "symmetry": "B1 (∥ a)", "relative_intensity": 13, "raman_active": true, "kinetic_energy": "K 75%"}, {"frequency_cm-1": 121, "symmetry": "B2 (∥ b)", "relative_intensity": 3, "raman_active": true, "kinetic_energy": "K 89%"}, {"frequency_cm-1": 124, "symmetry": "A2", "relative_intensity": null, "raman_active": true, "kinetic_energy": "K 76%, S 21%"}, {"frequency_cm-1": 128, "symmetry": "A2", "relative_intensity": null, "raman_active": true, "kinetic_energy": "S 54%, K 38%"}, {"frequency_cm-1": 133, "symmetry": "B1 (∥ a)", "relative_intensity": 8, "raman_active": true, "kinetic_energy": "K 49%, S 48%"}, {"frequency_cm-1": 137, "symmetry": "B2 (∥ b)", "relative_intensity": 0, "raman_active": true, "kinetic_energy": "K 57%, S 38%"}, {"frequency_cm-1": 140, "symmetry": "A1 (∥ c)", "relative_intensity": 13, "raman_active": true, "kinetic_energy": "K 69%, S 23%"}, {"frequency_cm-1": 150, "symmetry": "B2 (∥ b)", "relative_intensity": 3, "raman_active": true, "kinetic_energy": "K 63%, S 36%"}, {"frequency_cm-1": 153, "symmetry": "B2 (∥ b)", "relative_intensity": 0, "raman_active": true, "kinetic_energy": "K 59%, S 38%"}, {"frequency_cm-1": 153, "symmetry": "A2", "relative_intensity": null, "raman_active": true, "kinetic_energy": "S 73%, K 27%", "motion": "shifts SH groups"}, {"frequency_cm-1": 161, "symmetry": "A1 (∥ c)", "relative_intensity": 4, "raman_active": true, "kinetic_energy": "S 54%, K 43%"}, {"frequency_cm-1": 174, "symmetry": "B1 (∥ a)", "relative_intensity": 14, "raman_active": true, "kinetic_energy": "S 54%, K 46%"}, {"frequency_cm-1": 185, "symmetry": "A2", "relative_intensity": null, "raman_active": true, "kinetic_energy": "S 92%"}, {"frequency_cm-1": 185, "symmetry": "B2 (∥ b)", "relative_intensity": 15, "raman_active": true, "kinetic_energy": "S 59%, K 40%", "motion": "shifts SH groups"}, {"frequency_cm-1": 188, "symmetry": "A1 (∥ c)", "relative_intensity": 0, "raman_active": true, "kinetic_energy": "S 69%, K 26%"}, {"frequency_cm-1": 190, "symmetry": "B1 (∥ a)", "relative_intensity": 0, "raman_active": true, "kinetic_energy": "S 87%"}, {"frequency_cm-1": 192, "symmetry": "B2 (∥ b)", "relative_intensity": 0, "raman_active": true, "kinetic_energy": "S 86%"}, {"frequency_cm-1": 194, "symmetry": "A1 (∥ c)", "relative_intensity": 0, "raman_active": true, "kinetic_energy": "S 77%, K 17%"}, {"frequency_cm-1": 201, "symmetry": "A1 (∥ c)", "relative_intensity": 0, "raman_active": true, "kinetic_energy": "S 58%, Mo 29%"}, {"frequency_cm-1": 202, "symmetry": "B2 (∥ b)", "relative_intensity": 0, "raman_active": true, "kinetic_energy": "S 64%, Mo 27%"}, {"frequency_cm-1": 276, "symmetry": "A2", "relative_intensity": null, "raman_active": true, "kinetic_energy": "O 78%, S 19%"}, {"frequency_cm-1": 285, "symmetry": "B2 (∥ b)", "relative_intensity": 0, "raman_active": true, "kinetic_energy": "O 77%, S 17%"}, {"frequency_cm-1": 286, "symmetry": "B1 (∥ a)", "relative_intensity": 3, "raman_active": true, "kinetic_energy": "O 76%, S 18%"}, {"frequency_cm-1": 288, "symmetry": "A1 (∥ c)", "relative_intensity": 0, "raman_active": true, "kinetic_energy": "O 77%, S 17%"}, {"frequency_cm-1": 393, "symmetry": "A2", "relative_intensity": null, "raman_active": true, "kinetic_energy": "H 97%", "motion": "turns SH groups"}, {"frequency_cm-1": 396, "symmetry": "B1 (∥ a)", "relative_intensity": 13, "raman_active": true, "kinetic_energy": "H 89%", "motion": "turns SH groups"}, {"frequency_cm-1": 396, "symmetry": "B2 (∥ b)", "relative_intensity": 19, "raman_active": true, "kinetic_energy": "H 96%", "motion": "turns SH groups"}, {"frequency_cm-1": 398, "symmetry": "A1 (∥ c)", "relative_intensity": 4, "raman_active": true, "kinetic_energy": "H 93%", "motion": "turns SH groups"}, {"frequency_cm-1": 465, "symmetry": "A1 (∥ c)", "relative_intensity": 6, "raman_active": true, "kinetic_energy": "S 88%"}, {"frequency_cm-1": 467, "symmetry": "B2 (∥ b)", "relative_intensity": 6, "raman_active": true, "kinetic_energy": "S 88%"}, {"frequency_cm-1": 481, "symmetry": "B1 (∥ a)", "relative_intensity": 65, "raman_active": true, "kinetic_energy": "S 59%, Mo 32%"}, {"frequency_cm-1": 483, "symmetry": "A1 (∥ c)", "relative_intensity": 13, "raman_active": true, "kinetic_energy": "S 61%, Mo 34%"}, {"frequency_cm-1": 485, "symmetry": "B2 (∥ b)", "relative_intensity": 55, "raman_active": true, "kinetic_energy": "S 62%, Mo 35%"}, {"frequency_cm-1": 491, "symmetry": "A2", "relative_intensity": null, "raman_active": true, "kinetic_energy": "S 61%, Mo 36%"}, {"frequency_cm-1": 879, "symmetry": "A1 (∥ c)", "relative_intensity": 100, "raman_active": true, "kinetic_energy": "O 85%", "motion": "stretches Mo–O"}, {"frequency_cm-1": 888, "symmetry": "B2 (∥ b)", "relative_intensity": 30, "raman_active": true, "kinetic_energy": "O 86%", "motion": "stretches Mo–O"}, {"frequency_cm-1": 2629, "symmetry": "A1 (∥ c)", "relative_intensity": 1, "raman_active": true, "kinetic_energy": "H 97%", "motion": "stretches S–H"}, {"frequency_cm-1": 2629, "symmetry": "B2 (∥ b)", "relative_intensity": 1, "raman_active": true, "kinetic_energy": "H 97%", "motion": "stretches S–H"}]}, "ground_state": {"method": "r²SCAN+rVV10", "program": "dft", "energy_above_hull_meV_per_atom": 0, "magnetic_order": "none"}, "notes_on_the_results": {"notes": ["The Born charges, as means over directions and each element's atoms, are 1.21 for K, 2.77 for Mo, −1.50 for O, 0.06 for H and −1.24 for S. A line's dipole needn't follow from the mean Born charges, since their principal values run from −3.11 to −0.63 for O and from −2.70 to −0.59 for S."]}, "run_times": {"this_property": ["r²SCAN+rVV10 finite-difference Γ-point phonons with their ground state (20 atoms, 36 k-points): 5.7 min on 16 vCPUs (Intel Xeon).", "r²SCAN DFPT permittivity and Born charges with their ground state (20 atoms, 36 k-points, further k-points of its own for the field's response): 21 s on 16 vCPUs (AMD EPYC).", "Together these used 97 vCPU-minutes."]}}